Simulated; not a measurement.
{"formula": "Na2NiCl5", "space_group": "P2_1/m", "property": "altermagnetism and spin splitting", "method": {"name": "r²SCAN+U+rVV10 (U = 2.4 eV on Ni)", "program": "dft", "known_error": "Its classing of a given order agreed with a second analysis for all 137 antiferromagnets in our tests, so it is as sure as the calculated order and structure."}, "notes": ["These values belong to the calculated collinear order, which may well not be the real one, and another order would have others.", "The remaining notes are on the crystal's structure and ground state.", "In our tests on five chlorides and bromides, the gap in r²SCAN with a U was up to 1.5 eV too narrow.", "r²SCAN+U+rVV10 can choose the wrong magnetic order, or give one to a crystal that really has none."], "caution": "The crystal's structure or ground state is in some doubt; see the notes after the results.", "values": {"is_altermagnet": false, "largest_spin_moment_within_a_sphere_μB": 1.14}, "structure": {"cell": {"a": 5.357, "b": 11.757, "c": 6.601, "beta": 110.31}, "sites": [["Na", "4f", 0.1763, 0.0803, 0.3325], ["Ni", "2e", 0.8294, 0.25, 0.6374], ["Cl", "2e", 0.2776, 0.25, 0.6245], ["Cl", "4f", 0.0901, 0.6188, 0.1082], ["Cl", "4f", 0.3044, 0.6131, 0.6178]], "relaxed_in": "r²SCAN+U+rVV10 (U = 2.4 eV on Ni)", "starting_structure": "a calculated one from the Alexandria database"}, "ground_state": {"method": "r²SCAN+U+rVV10", "program": "dft", "energy_above_hull_meV_per_atom": 137, "magnetic_order": "antiferromagnetic"}, "notes_on_the_results": {"notes": ["In the calculated order, spins are opposed in all of the Ni–Ni pairs at 5.36 Å and in all at 6.60 Å. The real crystal's pattern can be another.", "It isn't an altermagnet, since a translation takes one spin's atoms to the other's, which makes the two spins' bands the same at every k-point. None of the orders that were searched is one.", "The remaining notes are on the crystal's structure and ground state.", "The crystal's relaxation began in space group Cmcm with 16 atoms in the primitive cell, and didn't keep that symmetry.", "In rougher runs, whose k-points may differ, another magnetic order lies only 1.0 meV per Ni above the one that is given, and has a gap in r²SCAN+U+rVV10 that is about 0.3 eV wider."]}}